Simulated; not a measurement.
{"formula": "YPdP", "space_group": "P6_3/mmc", "property": "Bader charges", "method": {"name": "r²SCAN, with Bader's analysis of the density", "program": "our DFT code", "known_error": "In our tests on over 100 crystals, our DFT code's and VASP's mean charges of an element differed by 0.01 e in the median, and by about 0.3 e at most, in perchlorates, where our DFT code's match a calculation with all the electrons."}, "notes": ["A Bader charge is not an oxidation state: in a salt it's usually smaller, and in an alloy it also counts how the atoms share the space.", "Our own script averages the atoms' charges, and gives any maximum of the density on a bond between two like atoms of a non-metal or metalloid to those atoms.", "Electrons between the atoms, as in an electride, count as an atom's unless the density has a maximum there."], "caution": "The crystal's structure or ground state is in some doubt; see the notes after the results.", "structure": {"cell": {"a": 4.15, "c": 7.559}, "sites": [["Y", "2a", 0, 0, 0], ["Pd", "2c", "1/3", "2/3", 0.25], ["P", "2d", "1/3", "2/3", 0.75]], "relaxed_in": "r²SCAN", "starting_structure": "a calculated one from the Alexandria database"}, "values": {"mean_charges_e": {"Y": 1.83, "Pd": -0.75, "P": -1.08}, "mean_basin_volumes_Å3": {"Y": 14.7, "Pd": 20.4, "P": 21.3}}, "ground_state": {"method": "r²SCAN", "program": "our DFT code", "energy_above_hull_meV_per_atom": 6, "magnetic_order": "none"}, "notes_on_the_results": {"notes": ["The remaining notes are on the crystal's structure and ground state.", "The crystal lies 6 meV per atom above another structure of this formula, one built by analogy with a form of YNiP, in space group P6_3/mmc too but with its atoms arranged differently."]}, "run_times": {"this_property": ["Our DFT code, r²SCAN single point with Bader charges (6 atoms, 1,008 k-points): 11 s on 4 vCPUs (AMD EPYC)."]}}